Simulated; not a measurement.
{"formula": "In4GeS3", "space_group": "Pmmn", "property": "plasma frequency and Fermi velocity", "method": {"name": "r²SCAN+rVV10", "program": "The DFT code and BoltzTraP2 26.3.1", "known_error": "In our tests on 28 metals, its plasma frequencies missed the measured ones by 13% in the median and were mostly too high, most of all in the magnets Fe and FeSn, at 1.7 and 2.6 times the measured."}, "notes": ["BoltzTraP2 interpolated the bands from 236 irreducible k-points. The sums over the Fermi surface are at 300 K, without spin–orbit coupling. The plasma frequency is Drude's, unscreened. All electrons are taken to have one mean free path λ, which isn't calculated. Correlations that make electrons heavier are left out."], "structure": {"origin_choice": 2, "cell": {"a": 5.562, "b": 8.471, "c": 8.628}, "sites": [["In", "2a", 0.25, 0.25, 0.1874], ["In", "2b", 0.25, 0.75, 0.1285], ["In", "4e", 0.25, 0.0239, 0.6604], ["Ge", "2a", 0.25, 0.25, 0.8748], ["S", "2b", 0.25, 0.75, 0.7927], ["S", "4e", 0.25, -0.0035, 0.3605]], "relaxed_in": "r²SCAN+rVV10", "starting_structure": "a calculated one from the Alexandria database"}, "values": {"plasma_frequency_eV": 3.64, "rms_fermi_velocity_1e5_m_per_s": 8.11, "resistivity_times_mean_free_path_1e-16_ohm_m2": 31.2, "lowest_plasma_frequency_eV": 2.43, "highest_plasma_frequency_eV": 5.05, "resistivity_times_mean_free_path_along_best_axis_1e-16_ohm_m2": 16.6, "resistivity_times_mean_free_path_along_worst_axis_1e-16_ohm_m2": 58.4}, "ground_state": {"method": "r²SCAN+rVV10", "program": "dft", "energy_above_hull_meV_per_atom": 125, "magnetic_order": "none"}, "notes_on_the_results": {"notes": ["The plasma frequency is 5.05 eV along a, 2.88 along c and 2.43 along b, with a root mean square of 3.64. On their own k-mesh, these sums have 0.20 states per eV and atom at the Fermi level.", "The resistivity times λ is 16.6 × 10⁻¹⁶ Ω m² along a, 53.4 along c and 58.4 along b, with a harmonic mean of 31.2."]}, "run_times": {"this_property": ["r²SCAN+rVV10 single point with band energies, 5 runs (16 atoms, 128 k-points): from 17 s (bands at 48 k-points) to 38 s (bands at 320 k-points) on 16 vCPUs (AMD EPYC), summing to 2.3 min.", "BoltzTraP2, band interpolation and Boltzmann transport, 3 runs (16 atoms): from 3 s (5 bands, 48 irreducible k-points) to 4 s (5 bands, 236 irreducible k-points) on 4 vCPUs (Intel Xeon), summing to 10 s.", "Together these used 37 vCPU-minutes."]}}